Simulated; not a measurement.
{"material": "amorphous SiO₂/largely crystalline HfO₂ with an oxide layer of 50% Li and 50% Sc", "family": "dipole layers between amorphous silica and largely crystalline hafnia", "design": {"dopant": "Sc", "codopant": "Li", "share": 50}, "added_cations_1e14_per_cm2": {"Li": 3.63, "Sc": 3.63}, "method": "Learned potentials made this structure. NEP89 quenched the two films, and PET-MAD relaxed them, and then, with every mass set to 25 u, melted the middle of the stack at 5000 K, held it at 3200 K for 4.5 ps, cooled it to 1400 K in 9 ps and then to 100 K, and relaxed it. r²SCAN at 500 eV (PAW, Γ point, dipole correction) then relaxed it for up to 12 steps, towards 0.12 eV/Å. Atoms tagged 0 stayed where the potentials put them, and those tagged 2 moved as one body. The undoped stacks' and crystalline oxides' values were calculated beforehand in the DFT code, with the same PAW files. A threshold shift is the vacuum step of a blank, which is the same stack with a layer of HfO₂, less this stack's.", "check_against_measurements": "This method missed its check: for six elements, differences between mean shifts were 0.32 V off, where 0.25 was allowed and predicting no change gives 0.44. That supports a large change's direction, and not its size. The other quantities are unchecked. No measured shift was compared for Li. Measured with Sc alone, in other stacks: −0.05 V for a whole film of its oxide, with fixed charge taken out (Adachi et al., ECS Transactions 11(4), 157, 2007).", "limits": "There is no silicon channel, gate metal or fixed charge, and the layer was put at the interface by hand. The potentials have no explicit long-range electrostatics. PET-MAD's energies favour large dipoles more than r²SCAN's do, so it probably exaggerates differences between layers. The slab's free faces can set its gap. The melt's height is fixed by an assumed volume for each oxide, which the added thickness mostly repeats.", "note": "This is one small glass. Its step scatters from glass to glass by 0.6 to 1.2 V, depending on the layer, so only the mean of many is a prediction. A state's shares are as the DFT code divides it among the atoms, and another division would give other shares.", "zero_of_the_shifts": "The blank only adds HfO₂ to HfO₂, which should shift nothing, yet its vacuum step lies 0.26 ± 0.05 V from that of the stack with no layer, for an unknown cause. So the zero of these shifts is unsure by about that much, and those from the blank were mostly more negative than the measured ones.", "threshold_shift_of_all_cells_V": {"mean": -0.654, "standard_error": 0.082, "cells": 128, "mean_from_the_stack_with_no_layer": -0.389}, "r2SCAN": {"vacuum_step_hafnia_less_silica_eV": -1.962, "slab_gap_eV": 3.753, "highest_filled_state_shares": {"O": 0.95, "Si": 0.0, "Hf": 0.04, "Li": 0.0, "Sc": 0.01}, "lowest_empty_state_shares": {"O": 0.41, "Si": 0.0, "Hf": 0.58, "Li": 0.0, "Sc": 0.0}, "threshold_shift_V": 0.438, "largest_force_left_eV_per_angstrom": 0.115, "dopants": {"Li": {"effective_coordination_number": 3.69, "oxygen_bond_angstrom": 1.988, "share_of_its_oxygens_on_Si": 0.38, "share_of_its_oxygens_on_Hf": 0.69}, "Sc": {"effective_coordination_number": 4.39, "oxygen_bond_angstrom": 2.042, "share_of_its_oxygens_on_Si": 0.59, "share_of_its_oxygens_on_Hf": 0.53}}, "Si_O_Si_bridges": 42, "oxygens_on_one_Si": 13, "O_O_bonds": 0}, "structure_from_the_learned_potentials": {"cell_angstrom": [10.5, 10.5, 28.0], "elements": "O Si Si O O O Si O O O O Si O Si Si O Si Si O O O Si Si O O O O O O O O O Si O O O Si Si O O O Si O O O O Si O Si O Si O O O O Si O O Si Si O O Si Si O O Si O Si O O O Hf O O Hf O O Hf O O O Hf Hf Hf O O Hf O O Hf O O Hf O O O Hf O O O O O O Hf Hf O O O O O O O O O O O Hf Hf O O O O O O Hf Hf O O Hf O O Hf Hf Hf O O O O Hf O Hf Hf Hf Li O Li Sc O Sc O Sc O O O O Li O Sc Li", "tags": "1101111001111010111110111011011110010100000000110000011001111100100100001221221122211221221112221111111221112112122212211121221222112222211112211111111111111111", "positions_angstrom": [[1.668, 2.751, 9.523], [1.587, 9.488, 9.267], [0.545, 3.571, 8.814], [9.342, 2.649, 13.224], [10.156, 4.326, 9.942], [7.033, 3.385, 12.38], [6.6, 0.369, 14.062], [4.433, 6.752, 5.227], [5.133, 9.379, 5.723], [0.442, 0.044, 9.866], [4.883, 5.497, 9.437], [9.749, 5.685, 10.666], [7.312, 1.784, 14.536], [8.955, 9.348, 6.863], [4.829, 0.466, 11.539], [5.259, 4.156, 5.283], [1.29, 5.105, 15.604], [8.917, 9.344, 12.554], [2.546, 4.461, 14.827], [5.171, 1.568, 10.297], [8.625, 5.411, 11.84], [8.358, 6.497, 8.117], [2.003, 6.994, 10.864], [5.971, 5.801, 12.023], [1.117, 1.835, 12.312], [4.256, 7.725, 7.664], [9.002, 6.639, 9.593], [7.579, 9.751, 13.418], [6.817, 6.023, 8.041], [5.726, 0.844, 12.798], [9.415, 7.943, 13.169], [8.802, 9.428, 10.908], [5.919, 0.339, 9.416], [9.848, 2.943, 7.84], [9.446, 10.3, 8.077], [3.603, 7.229, 15.007], [4.066, 5.213, 5.661], [10.038, 1.535, 12.266], [5.896, 3.523, 7.693], [5.955, 1.586, 5.768], [10.474, 4.151, 5.55], [6.244, 3.152, 6.147], [1.408, 8.662, 7.9], [2.59, 8.597, 5.66], [10.284, 9.016, 5.938], [8.441, 7.936, 7.437], [7.099, 4.804, 11.572], [9.284, 1.533, 10.811], [6.064, 0.06, 6.381], [7.864, 3.404, 5.961], [1.165, 8.214, 6.367], [2.559, 4.74, 5.213], [1.379, 4.453, 7.716], [7.513, 0.627, 9.452], [1.607, 8.508, 10.57], [1.242, 4.994, 6.165], [0.971, 6.608, 6.196], [2.615, 6.449, 9.473], [7.849, 3.106, 13.767], [9.174, 0.117, 9.758], [5.436, 9.745, 10.576], [7.048, 4.225, 10.017], [9.262, 3.897, 6.625], [3.867, 6.323, 8.454], [2.881, 6.982, 12.249], [5.434, 0.229, 7.881], [4.122, 8.143, 6.066], [2.862, 10.431, 9.269], [6.134, 4.733, 8.754], [9.126, 5.378, 7.267], [7.634, 10.082, 6.224], [3.843, 5.244, 7.26], [4.046, 3.625, 15.955], [5.594, 7.636, 20.97], [5.592, 10.359, 20.777], [0.94, 2.219, 17.237], [9.093, 7.636, 20.969], [7.345, 5.15, 22.731], [9.236, 7.281, 18.163], [7.54, 1.773, 19.233], [9.096, 10.359, 20.777], [0.342, 2.709, 22.781], [9.093, 3.857, 22.358], [4.445, 0.622, 16.579], [6.565, 5.642, 16.417], [3.842, 5.15, 22.732], [9.091, 2.385, 20.969], [8.985, 0.272, 18.559], [3.842, 7.958, 22.784], [7.343, 2.708, 22.787], [1.996, 7.594, 13.955], [2.023, 8.501, 17.568], [0.706, 1.53, 15.364], [9.094, 9.106, 22.36], [0.344, 7.958, 22.783], [0.344, 10.401, 22.734], [8.676, 6.649, 16.407], [1.838, 5.018, 18.695], [6.758, 6.756, 14.649], [0.586, 6.261, 14.643], [5.468, 4.529, 14.817], [7.497, 7.182, 19.183], [1.794, 9.445, 14.42], [0.342, 5.151, 22.732], [2.094, 3.856, 22.358], [3.622, 7.251, 17.204], [4.308, 9.294, 17.941], [3.611, 1.712, 15.067], [7.343, 10.399, 22.734], [2.57, 3.454, 17.568], [5.729, 10.309, 15.29], [9.095, 5.11, 20.774], [3.453, 6.454, 19.082], [2.094, 10.359, 20.777], [5.594, 5.11, 20.775], [5.594, 2.385, 20.971], [9.316, 1.956, 17.453], [5.594, 3.857, 22.358], [7.343, 6.521, 21.258], [0.281, 6.388, 19.102], [9.778, 9.118, 17.782], [7.618, 4.583, 17.831], [2.094, 2.384, 20.969], [1.882, 5.982, 16.88], [3.843, 2.709, 22.784], [3.843, 1.27, 21.26], [8.759, 3.409, 18.832], [7.344, 7.958, 22.785], [2.092, 5.11, 20.775], [2.094, 9.106, 22.359], [0.273, 3.654, 18.86], [0.543, 0.827, 19.009], [0.342, 6.52, 21.257], [5.594, 9.106, 22.36], [0.342, 1.27, 21.259], [2.093, 7.636, 20.967], [3.843, 10.4, 22.735], [9.958, 0.055, 12.935], [3.834, 1.003, 19.197], [2.408, 10.098, 18.74], [3.325, 0.493, 12.08], [7.342, 1.27, 21.26], [3.843, 6.521, 21.257], [6.019, 8.596, 18.855], [7.485, 2.292, 10.531], [0.269, 4.028, 16.183], [5.515, 2.183, 18.921], [2.124, 1.242, 10.553], [2.343, 0.618, 17.05], [8.778, 6.447, 14.362], [8.186, 4.392, 14.674], [2.034, 0.93, 13.999], [5.212, 2.308, 17.064], [0.614, 6.256, 11.299], [7.222, 9.885, 18.207], [4.619, 5.269, 17.01], [1.092, 9.624, 16.243], [5.768, 7.394, 17.263], [5.119, 6.174, 13.745], [9.947, 2.857, 15.04]]}, "structure_after_r2SCAN": {"cell_angstrom": [10.5, 10.5, 28.0], "elements": "O Si Si O O O Si O O O O Si O Si Si O Si Si O O O Si Si O O O O O O O O O Si O O O Si Si O O O Si O O O O Si O Si O Si O O O O Si O O Si Si O O Si Si O O Si O Si O O O Hf O O Hf O O Hf O O O Hf Hf Hf O O Hf O O Hf O O Hf O O O Hf O O O O O O Hf Hf O O O O O O O O O O O Hf Hf O O O O O O Hf Hf O O Hf O O Hf Hf Hf O O O O Hf O Hf Hf Hf Li O Li Sc O Sc O Sc O O O O Li O Sc Li", "tags": "1101111001111010111110111011011110010100000000110000011001111100100100001221221122211221221112221111111221112112122212211121221222112222211112211111111111111111", "positions_angstrom": [[1.677, 2.73, 9.486], [1.644, 9.515, 9.233], [0.545, 3.571, 8.814], [9.565, 2.61, 13.176], [10.174, 4.308, 9.96], [7.242, 3.296, 12.286], [6.842, 0.214, 14.004], [4.433, 6.752, 5.227], [5.133, 9.379, 5.723], [0.545, 0.106, 9.791], [4.875, 5.482, 9.438], [9.801, 5.694, 10.637], [7.545, 1.646, 14.415], [8.955, 9.348, 6.863], [4.962, 0.302, 11.531], [5.259, 4.156, 5.283], [1.588, 4.849, 15.325], [9.173, 9.298, 12.474], [2.831, 4.232, 14.499], [5.185, 1.471, 10.322], [8.708, 5.398, 11.844], [8.358, 6.497, 8.117], [2.031, 7.011, 10.782], [6.055, 5.724, 11.856], [1.332, 1.802, 12.187], [4.256, 7.725, 7.664], [9.008, 6.629, 9.592], [7.847, 9.627, 13.372], [6.817, 6.023, 8.041], [5.896, 0.636, 12.771], [9.719, 7.895, 13.049], [8.958, 9.401, 10.847], [5.988, 0.299, 9.394], [9.848, 2.943, 7.84], [9.446, 10.3, 8.077], [3.892, 7.083, 14.775], [4.066, 5.213, 5.661], [10.251, 1.517, 12.182], [5.896, 3.523, 7.693], [5.955, 1.586, 5.768], [10.474, 4.151, 5.55], [6.244, 3.152, 6.147], [1.408, 8.662, 7.9], [2.59, 8.597, 5.66], [10.284, 9.016, 5.938], [8.441, 7.936, 7.437], [7.21, 4.729, 11.505], [9.384, 1.525, 10.786], [6.064, 0.06, 6.381], [7.864, 3.404, 5.961], [1.165, 8.214, 6.367], [2.559, 4.74, 5.213], [1.379, 4.453, 7.716], [7.568, 0.629, 9.464], [1.661, 8.536, 10.537], [1.242, 4.994, 6.165], [0.971, 6.608, 6.196], [2.568, 6.432, 9.386], [8.043, 3.002, 13.684], [9.275, 0.127, 9.734], [5.564, 9.64, 10.511], [7.121, 4.184, 9.951], [9.262, 3.897, 6.625], [3.867, 6.323, 8.454], [3.005, 6.927, 12.079], [5.434, 0.229, 7.881], [4.122, 8.143, 6.066], [2.961, 10.399, 9.19], [6.134, 4.733, 8.754], [9.126, 5.378, 7.267], [7.634, 10.082, 6.224], [3.843, 5.244, 7.26], [4.364, 3.387, 15.6], [5.983, 7.302, 20.65], [5.981, 10.025, 20.456], [1.323, 1.952, 17.022], [9.482, 7.301, 20.648], [7.734, 4.815, 22.411], [9.603, 7.047, 17.877], [7.912, 1.508, 18.928], [9.485, 10.024, 20.457], [0.732, 2.374, 22.461], [9.482, 3.522, 22.038], [4.74, 0.486, 16.513], [6.972, 5.324, 16.127], [4.231, 4.816, 22.411], [9.48, 2.05, 20.648], [9.348, 0.019, 18.225], [4.231, 7.624, 22.463], [7.732, 2.374, 22.466], [2.211, 7.426, 13.825], [2.344, 8.175, 17.29], [0.961, 1.334, 15.177], [9.484, 8.771, 22.04], [0.733, 7.623, 22.463], [0.733, 10.066, 22.414], [8.991, 6.452, 16.152], [2.206, 4.746, 18.37], [7.06, 6.536, 14.405], [0.832, 6.022, 14.429], [5.785, 4.243, 14.461], [7.879, 6.878, 18.894], [1.966, 9.254, 14.27], [0.731, 4.816, 22.411], [2.483, 3.521, 22.038], [4.022, 6.975, 16.92], [4.633, 8.955, 17.748], [3.885, 1.465, 14.917], [7.732, 10.064, 22.413], [2.954, 3.188, 17.27], [6.044, 10.136, 15.269], [9.484, 4.775, 20.454], [3.841, 6.114, 18.786], [2.483, 10.024, 20.456], [5.983, 4.776, 20.455], [5.983, 2.05, 20.651], [9.683, 1.73, 17.162], [5.983, 3.522, 22.038], [7.732, 6.186, 20.938], [0.635, 6.095, 18.785], [10.177, 8.88, 17.446], [8.021, 4.346, 17.613], [2.483, 2.05, 20.648], [2.278, 5.71, 16.566], [4.232, 2.374, 22.464], [4.232, 0.935, 20.939], [9.162, 3.155, 18.579], [7.733, 7.623, 22.465], [2.481, 4.775, 20.455], [2.482, 8.771, 22.039], [0.683, 3.343, 18.636], [0.881, 0.535, 18.75], [0.731, 6.186, 20.937], [5.983, 8.772, 22.04], [0.731, 0.935, 20.938], [2.482, 7.302, 20.647], [4.232, 10.065, 22.414], [10.19, 0.026, 12.839], [4.235, 0.709, 18.814], [2.75, 9.732, 18.439], [3.454, 0.303, 12.038], [7.731, 0.936, 20.94], [4.232, 6.186, 20.937], [6.39, 8.277, 18.571], [7.596, 2.26, 10.502], [0.601, 3.804, 16.006], [5.962, 2.087, 18.639], [2.396, 1.287, 10.455], [2.629, 0.297, 16.8], [9.064, 6.33, 14.112], [8.378, 4.238, 14.663], [2.25, 0.72, 13.828], [5.571, 2.194, 16.805], [0.657, 6.278, 11.251], [7.626, 9.56, 17.973], [4.99, 5.054, 16.632], [1.287, 9.335, 16.07], [6.155, 7.131, 16.974], [5.339, 6.01, 13.625], [10.043, 2.564, 15.099]]}, "run_times": ["melt and quench of 2 cells with the learned potential PET-MAD, 64 runs (160 atoms): 2,253 to 5,041 s each on 4 vCPUs (AMD EPYC, Intel Xeon).", "r²SCAN relaxation, 128 runs (160 atoms): 98 to 742 s each on 16 vCPUs (AMD EPYC, Intel Xeon).", "HSE06 single point, 4 runs (160 atoms): 437 to 565 s each on 16 vCPUs (AMD EPYC)."]}